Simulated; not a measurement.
{"formula": "CsPtNpO6", "space_group": "Imma", "property": "orbital make-up of the electronic states", "method": {"name": "r²SCAN, with Löwdin's projections of the states", "program": "our DFT code", "known_error": "In our tests on 61 crystals, our DFT code and VASP agreed within 0.05 eV on a centre and 1 point on a share nine times in ten, but another choice of orbitals often changes a share by 10 to 60% of itself, and typically moves a centre by 0.1 eV, or by 0.3 for an early metal's d and 0.7 for a metal's p."}, "notes": ["Our DFT code projects the states on free atoms' orbitals, made orthogonal by Löwdin's method, and our own script averages over energy, so counts and shares are approximate.", "A shell's centre is the mean energy of the middle 80% of its filled states, over all its element's atoms, and its marks are the means around their 10% and 90% points. Its count includes its share of the bonds, so a formally empty shell has one too.", "What a shell has below the lowest energy that is counted, as in the 2s bands of N, O and F, is left out, so its count can be short.", "Energies are from the Fermi level, and states are counted down to −12 eV, or −17 for Cs 5p. A shell may have gaps between its marks, so its centre is a mean and needn't be a level. Weight in a distant band can pull a mark far out, and the centre too.", "In reality the 5f states of Np are much changed by spin–orbit coupling and by correlation, which are left out, so their figures are only a rough guide.", "Densities of states are of both spins, and are converged to about 5%, except beside narrow peaks and in dips. Those at the Fermi level are averaged over about 0.1 eV, so beside a steep edge they take in its tail.", "The empty d shell of Cs isn't projected on, though those of Ca, Sr and Ba are. So the other atoms' figures take in part of that weight, and can read up to about a fifth higher than they would beside one of those three.", "The rest of the states lies in shells that aren't named, such as most elements' outer s, or in no orbital, as between the atoms. Most metals' empty p shells aren't projected on, so their neighbours' counts and shares take in part of that weight.", "The d shell of Np is wide enough to take in part of the neighbours' states, so its weight in the filled states and at the Fermi level can be too high.", "These states are calculated without spin–orbit coupling, which would split Cs 5p and Pt 5d.", "The remaining notes are on the crystal's structure and ground state.", "A partly filled 5f shell has several states in r²SCAN, and a calculation can end in one that is up to 0.1 eV per atom above the lowest, with another gap and another ranking of the magnetic orders.", "The ground state's moments on neptunium are the spins alone, without the orbital moments that spin–orbit coupling brings. The real moments on neptunium, and their order, may be quite different, or they may vanish.", "r²SCAN puts the filled 5f levels of neptunium too high and the empty ones too low, which can close a gap, and then makes its magnetic order unreliable.", "Without a U, r²SCAN can turn an insulating oxide or halide with moments into a metal.", "r²SCAN can give a metal moments that are too large, or that the real one lacks, and can choose the wrong order."], "caution": "The crystal's structure or ground state is in some doubt; see the notes after the results.", "structure": {"cell": {"a": 7.174, "b": 7.798, "c": 10.568}, "sites": [["Cs", "4e", 0, 0.25, 0.6199], ["Pt", "4c", 0.25, 0.25, 0.25], ["Np", "4a", 0, 0, 0], ["O", "4e", 0, 0.25, 0.3203], ["O", "4e", 0, 0.25, 0.9255], ["O", "16j", 0.1972, 0.0673, 0.1249]], "relaxed_in": "r²SCAN", "starting_structure": "a calculated one from the Alexandria database"}, "values": {"filled_shells": {"Cs 5p": {"electrons_per_atom": 5.9, "centre_eV": -6.95, "lower_mark_eV": -7.2, "upper_mark_eV": -6.1}, "Pt 5d": {"electrons_per_atom": 7.3, "centre_eV": -4.31, "lower_mark_eV": -6.8, "upper_mark_eV": -0.6}, "Np 6d": {"electrons_per_atom": 1.7, "centre_eV": -3.97, "lower_mark_eV": -6.6, "upper_mark_eV": -2.0}, "Np 5f": {"electrons_per_atom": 3.6, "centre_eV": -2.04, "lower_mark_eV": -4.2, "upper_mark_eV": 0.0}, "O 2p": {"electrons_per_atom": 4.6, "centre_eV": -3.0, "lower_mark_eV": -6.1, "upper_mark_eV": -0.9}}, "states_at_the_fermi_level_per_eV_per_atom": 0.63, "mean_states_per_eV_per_atom_in_ranges_from_the_fermi_level": {"−1.5 to 0 eV": 0.69, "−0.3 to 0 eV": 0.5, "0 to 0.3 eV": 0.18, "0 to 1.5 eV": 0.16}, "shares_at_the_fermi_level_percent": {"Np 5f": 83, "O 2p": 10, "Pt 5d": 6, "the rest": 1}, "states_at_the_fermi_level_per_eV_per_atom_of_its_element": {"Pt 5d": 0.34, "Np 6d": 0.006, "Np 5f": 4.68, "O 2p": 0.097}}, "ground_state": {"method": "r²SCAN", "program": "our DFT code", "energy_above_hull_meV_per_atom": 57, "magnetic_order": "ferrimagnetic"}, "notes_on_the_results": {"notes": ["Within 1.5 eV of the Fermi level the density of states, per eV and atom and averaged over about 0.1 eV, is highest (0.87) at −1.10 eV. Unaveraged, it is under 0.002, as in a gap or a very light band, from about +0.73 to +1.03 eV.", "The remaining notes are on the crystal's structure and ground state.", "In its magnetic order, a distortion shifts atoms by up to 0.02 Å, which is averaged out in the structure that is given."]}, "run_times": {"this_property": ["Our DFT code, r²SCAN single point with density of states (36 atoms, 6×6×6 k-mesh, 11×11×11 k-mesh for the density of states, spin-polarised): 24 min on 16 vCPUs (Intel Xeon)."]}}